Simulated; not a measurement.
{"formula": "GeNb2Te4", "space_group": "P2_1/c", "property": "doping limits", "method": {"name": "r²SCAN+rVV10 supercells of the charged native defects, at one k-point, corrected for their size, and set against HSE06's band edges", "program": "VASP 6.6.1, with our DFT code for the band edges and the permittivity, and pydefect 0.10.1 for the correction", "known_error": "Where two crystals' limits differed by 0.75 eV or more, the one with the lower value had reached the higher measured carrier density in 26 of 26 p-type pairs, mostly against three oxides, and 36 of 47 n-type ones, and in wide gaps the limits can be too hopeful by 0.7 eV or more."}, "notes": ["A limit is the Fermi level at which the first of these native defects costs nothing, and says nothing of whether a dopant dissolves or is shallow."], "caution": "The crystal's structure or ground state is in some doubt; see the notes after the results.", "values": {"host_band_gap_eV": 0.24, "p_type_limit_above_valence_band_eV": null, "n_type_limit_below_conduction_band_eV": -0.69, "growth_for_these_limits": "the best for each doping"}, "structure": {"cell": {"a": 6.483, "b": 7.947, "c": 15.053, "beta": 107.4}, "sites": [["Ge", "4e", 0.25, 0.1253, 0.2495], ["Nb", "4e", 0.144, 0.715, 0.7499], ["Nb", "4e", 0.3558, 0.0344, 0.7503], ["Te", "4e", 0.0564, 0.011, 0.3813], ["Te", "4e", 0.1266, 0.5112, 0.3819], ["Te", "4e", 0.3733, 0.7387, 0.1185], ["Te", "4e", 0.4447, 0.241, 0.1182]], "relaxed_in": "r²SCAN+rVV10", "starting_structure": "a calculated one from the Materials Project"}, "ground_state": {"method": "r²SCAN+rVV10", "program": "our DFT code", "energy_above_hull_meV_per_atom": 0, "magnetic_order": "none"}, "notes_on_the_results": {"notes": ["The limits are from vacancies of Ge, Nb and Te; the vacancy of a whole GeTe₄ group; interstitial Ge, Nb and Te; the antisites Ge on Nb, Ge on Te, Nb on Ge, Nb on Te, Te on Ge and Te on Nb. Of the sites of Te, only three were calculated. Net charges are in brackets, with any spin. The elements' usual charges are no guide here, so each is taken with its electrons paired at growing charges of both signs, up to one that is too great for it, and beyond 4 only as far as its ions' full charges lead. Unpaired electrons are tried where one of those states has a level for them. A listed state needn't be the defect's stable one anywhere in the gap, and at a high charge may include carriers that the host traps beside it. A defect that rebuilds its bonds in a way that wasn't calculated may cost less, which would make a limit too hopeful. No group was calculated as an interstitial. The supercell has 56 atoms, and its images lie 10.3 Å apart. There, at one mean-value k-point, away from Γ, VASP relaxed 220 defect structures with PBEsol, and then, with r²SCAN+rVV10, each defect's best at each charge that it held. A relaxation stops, often at its first step in the second functional, once it is predicted to gain under 4 meV more in the first or 8 meV in the second, and that gain is counted. One that runs out of steps may have up to 50 meV left. The size correction (after Kumagai and Oba) uses a static permittivity of 10 to 24 by axis, from our DFT code's perturbation theory with r²SCAN. That functional gives this crystal a direct gap of only 0.33 eV, so the permittivity is a rough one, from a coarse k-mesh that avoids the points of high symmetry.", "Aligned by the mean electrostatic potential, HSE06's valence-band top lies 0.07 eV below r²SCAN+rVV10's, and its conduction-band bottom 0.06 eV above r²SCAN+rVV10's, whose gap is 0.10 eV with the supercell's settings. Spin–orbit coupling is left out, and may narrow that gap by up to a few tenths of an eV. The chemical potentials are bounded by the crystal's competing phases, calculated in our DFT code with r²SCAN+rVV10 at 0 K. Any lower form of its own formula is ignored.", "p-type limit: not settled, since the whole cell rearranged around interstitial Te (2+), which might pin first. The structures that did settle put it at −0.97 eV or more, counted from the valence-band top into the gap. Only with the Fermi level at that value would Te on Ge (2+), interstitial Ge (2+) and interstitial Nb (5+) cost nothing. This is with chemical potentials, counted from the elements at 0 K, of −0.18 eV for Ge, −1.63 eV for Nb and −0.10 eV for Te.", "In that growth, with the Fermi level at the valence-band top, the formation energies, in the order in which the donors would pin it, are 1.94 eV for Te on Ge (2+), 1.94 eV for interstitial Ge (2+), 4.84 eV for interstitial Nb (5+), 3.55 eV for interstitial Nb (3+, spin 1), 1.73 eV for Te on Ge (+, spin 1/2), 3.55 eV for interstitial Nb (2+, spin 3/2), 1.78 eV for Ge on Nb (+), 2.68 eV for Te on Nb (+, spin 1), 3.16 eV for Nb on Ge (+), 3.17 eV for interstitial Te (+, spin 1/2), 3.96 eV for interstitial Nb (+), 4.73 eV for Nb on Te (+) and 12.46 eV for the GeTe₄ vacancy (+, spin 3/2). Where a defect costs more at a greater charge, by these energies it never takes that charge with the Fermi level in the gap. Te on Ge (2+) has 4 Nb at 2.82 to 2.92 Å and 4 Te at 2.94 Å, where Ge had 4 Nb at 2.79 to 2.85 Å and 4 Te at 2.80 Å.", "n-type limit: −0.69 eV, counted from the conduction-band bottom into the gap, and so inside the band. Only with the Fermi level there would the Ge vacancy (2−) and the Nb vacancy (3−) cost nothing. This is in the growth that favours n-type doping most, with chemical potentials, counted from the elements at 0 K, of −0.11 eV for Ge, −0.90 eV for Nb and −0.49 eV for Te, in equilibrium with solid NbGe₂ from the Materials Project.", "In that growth, with the Fermi level at the conduction-band bottom, the formation energies, in the order in which the acceptors would pin it, are 1.39 eV for the Ge vacancy (2−), 2.08 eV for the Nb vacancy (3−), 1.53 eV for Ge on Te (2−), 1.94 eV for the Nb vacancy (2−, spin 1/2), 1.36 eV for the Ge vacancy (−, spin 1/2), 1.44 eV for Ge on Te (−, spin 1/2), 1.49 eV for Nb on Ge (−), 3.09 eV for interstitial Ge (2−), 1.85 eV for the Nb vacancy (−), 1.99 eV for the Te vacancy (−, spin 1/2), 2.13 eV for Ge on Nb (−), 3.00 eV for interstitial Ge (−, spin 1/2), 3.48 eV for Te on Nb (−), 3.82 eV for Nb on Te (−), 11.25 eV for the GeTe₄ vacancy (2−) and 10.85 eV for the GeTe₄ vacancy (−, spin 3/2). Where a defect costs more at a greater charge, by these energies it never takes that charge with the Fermi level in the gap. Around the Ge vacancy (2−), its 4 nearest Nb (at first 2.79 to 2.85 Å away) move by under 0.05 Å on average, and its 4 nearest Te (at first 2.80 Å away) move about 0.1 Å inwards.", "The Ge vacancy (2+), the Ge vacancy (+), the Nb vacancy (+), the Te vacancy (2+), the Te vacancy (+), the GeTe₄ vacancy (2+), interstitial Ge (4+), interstitial Ge (3+), interstitial Nb (4+), interstitial Te (2+), interstitial Te (4+), interstitial Te (3+), Ge on Nb (3+), Ge on Nb (2+), Ge on Te (2+), Ge on Te (+), Nb on Ge (3+), Nb on Ge (2+), Nb on Te (3+), Nb on Te (2+), Te on Ge (4+), Te on Ge (3+), Te on Nb (3+) and Te on Nb (2+) are left out, since each doesn't hold that charge here, and takes electrons from the valence band or from distant atoms. The Ge vacancy (4−), the Ge vacancy (3−), the Nb vacancy (5−), the Nb vacancy (4−), the Te vacancy (2−), the Te vacancy (4−), the Te vacancy (3−), the GeTe₄ vacancy (4−), the GeTe₄ vacancy (3−), interstitial Ge (4−), interstitial Ge (3−), interstitial Nb (−), interstitial Te (2−), interstitial Te (−), Ge on Nb (3−), Ge on Nb (2−), Ge on Te (4−), Ge on Te (3−), Nb on Ge (3−), Nb on Ge (2−), Nb on Te (3−), Nb on Te (2−), Te on Ge (2−), Te on Ge (−), Te on Nb (3−) and Te on Nb (2−) are left out, since each doesn't hold that charge here, and gives electrons to the conduction band or to distant atoms. Whether a defect holds a charge was tested only in PBEsol or r²SCAN, so a state that is left out might be held with the Fermi level between r²SCAN's band edge and HSE06's. The n-type limit lies beyond r²SCAN's own band edge, so such a state could pin the Fermi level sooner. A hole or an electron in a wide orbital that is made of a band's own states is taken to move with that band's edge from r²SCAN to HSE06. The formation energies above include that change, which is 0.15 eV for interstitial Nb (5+), 0.06 eV for interstitial Nb (2+, spin 3/2), 0.07 eV for interstitial Te (+, spin 1/2), 0.13 eV for the Nb vacancy (3−), 0.13 eV for the GeTe₄ vacancy (2−), 0.06 eV for the GeTe₄ vacancy (−, spin 3/2), 0.13 eV for interstitial Ge (2−), 0.13 eV for Ge on Te (2−) and 0.13 eV for Nb on Te (−).", "The remaining notes are on the crystal's structure and ground state.", "The ground state's band edges weren't searched for again with spin–orbit coupling, so its gap with that may be too wide.", "In r²SCAN+rVV10, a gap as narrow as this crystal's is often half the real one, or less."]}, "run_times": {"this_property": ["Our DFT code, r²SCAN single point, 2 runs (28 atoms): 11 s (18 k-points) and 24 s (60 k-points) on 16 vCPUs.", "Our DFT code, r²SCAN single point with band energies, 2 runs (28 atoms, 36 k-points): 84 s (bands at 14 k-points) and 2.0 min (bands at 92 k-points) on 4 vCPUs (Intel Xeon).", "Our DFT code, HSE06 single point with band energies, 2 runs (28 atoms, 16 k-points): 5.4 min (bands at 1 k-point) and 6.4 min (bands at 5 k-points) on 32 vCPUs (AMD EPYC).", "Our DFT code, HSE06 single point (28 atoms, 16 k-points): 6.3 min on 32 vCPUs (AMD EPYC).", "Our DFT code, r²SCAN single point with band energies (28 atoms, 30 k-points, bands at 4 k-points): 15 s on 16 vCPUs (AMD EPYC).", "Our DFT code, r²SCAN DFPT permittivity and Born charges with their ground state (28 atoms, 18 k-points): 22 min on 16 vCPUs (AMD EPYC).", "Our DFT code, r²SCAN DFPT Γ-point phonons with their ground state (28 atoms, 18 k-points): 3.6 h on 16 vCPUs (AMD EPYC).", "pydefect, finite-size charge corrections, 259 runs: 2 to 3 s each on 4 vCPUs, summing to 11 min.", "Its runs, timed or not, include those on the perfect crystal, and any on an element, but not those behind its hull of competing phases."]}}